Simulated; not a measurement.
{"formula": "Mg3WO6", "space_group": "Pa-3", "property": "orbital make-up of the electronic states", "method": {"name": "r²SCAN, with Löwdin's projections of the states", "program": "our DFT code", "known_error": "In our tests on 61 crystals, our DFT code and VASP agreed within 0.05 eV on a centre and 1 point on a share nine times in ten, but another choice of orbitals often changes a share by 10 to 60% of itself, and typically moves a centre by 0.1 eV, or by 0.3 for an early metal's d and 0.7 for a metal's p."}, "notes": ["Our DFT code projects the states on free atoms' orbitals, made orthogonal by Löwdin's method, and our own script averages over energy, so counts and shares are approximate.", "A shell's centre is the mean energy of the middle 80% of its filled states, over all its element's atoms, and its marks are the means around their 10% and 90% points. Its count includes its share of the bonds, so a formally empty shell has one too.", "What a shell has below the lowest energy that is counted, as in the 2s bands of N, O and F, is left out, so its count can be short.", "Energies are from the valence-band top, and states are counted down to −12 eV. A shell may have gaps between its marks, so its centre is a mean and needn't be a level. Weight in a distant band can pull a mark far out, and the centre too.", "The shares of the highest filled and the lowest empty state are means over any states that are degenerate with them. Those within 0.3 eV can differ, since a flatter band nearby can outweigh that state.", "The rest of the states lies in shells that aren't named, such as most elements' outer s, or in no orbital, as between the atoms. Most metals' empty p shells aren't projected on, so their neighbours' counts and shares take in part of that weight.", "These states are calculated without spin–orbit coupling, which would split W 5d.", "The remaining notes are on the crystal's structure and ground state.", "In a wide-gap oxide of Ti, V, Nb, Ta, Mo or W, the gap in r²SCAN is typically 0 to 15% below the measured edge of absorption, by our tests.", "With spin–orbit coupling a gap in r²SCAN is usually too narrow, so it needn't be nearer the real one than the gap without."], "caution": "The crystal's structure or ground state is in some doubt; see the notes after the results.", "structure": {"cell": {"a": 9.819}, "sites": [["Mg", "24d", 0.0939, 0.2477, 0.3692], ["W", "8c", 0.379, 0.379, 0.379], ["O", "24d", 0.0435, 0.192, 0.5633], ["O", "24d", 0.0912, 0.7086, 0.6948]], "relaxed_in": "r²SCAN", "starting_structure": "a calculated one from the Materials Project"}, "values": {"filled_shells": {"W 5d": {"electrons_per_atom": 3.0, "centre_eV": -4.09, "lower_mark_eV": -4.8, "upper_mark_eV": -2.3}, "O 2p": {"electrons_per_atom": 5.2, "centre_eV": -1.94, "lower_mark_eV": -4.4, "upper_mark_eV": -0.3}}, "shares_within_0.3_eV_of_the_valence_band_top_percent": {"O 2p": 98, "the rest": 2}, "shares_within_0.3_eV_of_the_conduction_band_bottom_percent": {"W 5d": 62, "O 2p": 27, "the rest": 10}, "shares_of_the_highest_filled_state_percent": {"O 2p": 98, "the rest": 2}, "shares_of_the_lowest_empty_state_percent": {"W 5d": 62, "O 2p": 24, "the rest": 14}}, "ground_state": {"method": "r²SCAN", "program": "our DFT code", "energy_above_hull_meV_per_atom": 73, "magnetic_order": "none"}, "notes_on_the_results": {"notes": ["The remaining notes are on the crystal's structure and ground state.", "Another structure of this formula, one from Alexandria in space group R-3, lies 40 meV per atom below the crystal.", "The ground state's band edges weren't searched for again with spin–orbit coupling, so its gap with that may be too wide."]}, "run_times": {"this_property": ["Our DFT code, r²SCAN single point with density of states (80 atoms, 3×3×3 k-mesh, 6×6×6 k-mesh for the density of states): 3.4 min on 16 vCPUs (Intel Xeon)."]}}